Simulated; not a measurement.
{"formula": "La2Pd3AlSi4", "space_group": "P-4m2", "property": "surface energy and work function", "of": {"face": "(1 1 2)", "termination": "Pd, with Si at 0.12 Å beneath it as cut"}, "method": {"name": "r²SCAN on a slab", "program": "dft", "known_error": "In our r²SCAN tests, work functions were 0.2 eV too low on average and up to 0.7 (37 faces of 16 crystals), and five elements' mean surface energies within 21% of measurement; compounds' are untested."}, "notes": ["The surface stress is rough: in our test on one face of a metal, it went from 0.8 to 1.9 N/m with the mesh and the thickness.", "The cut breaks 11.2 La–Si (3.22 to 3.28 Å), 8.4 La–Pd (3.25 to 3.40 Å), 8.4 Pd–Si (2.44 to 2.57 Å), 2.8 Al–Si (2.57 Å), 2.8 La–Al (3.40 Å) and 2.8 Pd–Al (2.99 Å) bonds per nm², for the two new faces together.", "The slab is bare and stoichiometric. A learned potential (PET-OMat) chose its cut and starting positions, from which r²SCAN relaxed it. A reconstruction may have been missed, and no other thickness was tried."], "values": {"surface_energy_J_per_m2": 1.17, "work_function_eV": 3.85, "tensile_surface_stress_averaged_over_directions_N_per_m": 1.2, "outer_atoms_move_out_from_slab_middle_A": {"Pd": -0.33}}, "structure": {"cell": {"a": 4.23, "c": 10.333}, "sites": [["La", "2g", 0, 0.5, 0.2573], ["Pd", "1a", 0, 0, 0], ["Pd", "2g", 0, 0.5, 0.6186], ["Al", "1b", 0.5, 0.5, 0], ["Si", "1c", 0.5, 0.5, 0.5], ["Si", "1d", 0, 0, 0.5], ["Si", "2g", 0, 0.5, 0.859]], "relaxed_in": "r²SCAN", "starting_structure": "a calculated one from the Alexandria database", "slab": {"atoms": 40, "thickness_A": 10.4, "surface_cell": {"a": 5.98, "b": 11.94, "gamma": 90.0}}}, "ground_state": {"method": "r²SCAN", "program": "dft", "energy_above_hull_meV_per_atom": 36, "magnetic_order": "none"}, "run_times": {"this_property": ["The learned potential PET-OMat, first guess at the structure, which DFT may not use (10 atoms): 11 s on 4 vCPUs (AMD EPYC).", "The learned potential PET-OMat, screening and relaxations of candidate slabs, 3 runs (at most 112 atoms): from 28 s (1 face) to 3.3 min (13 faces) on 16 vCPUs, summing to 4.4 min.", "r²SCAN relaxation in a fixed cell, 4 runs (cell with vacuum): from 41 s (20 atoms, 81 k-points, 4 steps) to 2.0 min (40 atoms, 28 k-points, 8 steps) on 16 vCPUs, summing to 4.9 min.", "r²SCAN single point, 8 runs: from 10 s (10 atoms, 1,183 k-points) to 2.1 min (40 atoms, 50 k-points, cell with vacuum) on 16 vCPUs, summing to 7.2 min.", "Together these used 4.4 vCPU-hours.", "These runs were for 4 cuts of its faces together."]}}